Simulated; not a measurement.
{"formula": "Co5PtS8", "space_group": "F-43m", "property": "surface energy and work function", "of": {"face": "(1 1 0)", "termination": "half a plane of S, with half a plane of Co at 0.15 Å, half a plane of S at 0.34 Å and Co3PtS4 at 1.82 Å beneath it as cut"}, "method": {"name": "r²SCAN on a slab", "program": "dft", "known_error": "In our r²SCAN tests on four faces of Fe and Ni, work functions were 0.25 to 1.0 eV too low, and Fe's mean surface energy matched measurement; other magnets' are untested."}, "notes": ["The slab was started in the crystal's magnetic order, and no other was tried at the face.", "The surface stress is rough: in our test on one face of a metal, it went from 0.8 to 1.9 N/m with the mesh and the thickness.", "The moments are sizes, for each element's outermost atoms, however deep those lie. Each is within a sphere whose radius is about 0.4 of its atom's shortest bond, so a change in that bond at the face changes the value by that alone.", "The cut isn't flat, but goes round some atoms.", "The cut breaks 12.6 Co–S (2.27 Å) and 3.2 Pt–S (2.29 Å) bonds per nm², for the two new faces together.", "The slab is bare and stoichiometric. A learned potential (PET-OMat) chose its cut and starting positions, from which r²SCAN relaxed it. A reconstruction may have been missed, and no other thickness was tried.", "The values leave out spin–orbit coupling.", "The remaining notes are on the crystal's structure and ground state.", "Without a U, r²SCAN can turn an insulating sulfide or selenide with moments into a metal, as r²SCAN did GaV₄S₈ in our tests, though most such metals had no gap in HSE06 either.", "r²SCAN can give a metal moments that are too large, or that the real one lacks, and can choose the wrong order."], "values": {"surface_energy_J_per_m2": 1.1, "work_function_eV": 5.52, "tensile_surface_stress_averaged_over_directions_N_per_m": 0.4, "outer_atoms_move_out_from_slab_middle_A": {"S": -0.09}, "moment_within_spheres_of_topmost_atoms_μB": {"Co": 0.14}, "their_moment_within_spheres_in_the_crystal_μB": {"Co": 0.09}}, "structure": {"cell": {"a": 9.466}, "sites": [["Co", "4a", 0, 0, 0], ["Co", "16e", 0.625, 0.625, 0.625], ["Pt", "4c", 0.25, 0.25, 0.25], ["S", "16e", 0.3897, 0.3897, 0.3897], ["S", "16e", 0.8641, 0.8641, 0.8641]], "relaxed_in": "r²SCAN", "starting_structure": "a guess, made by putting other elements into another crystal's structure, and relaxing or resizing it with learned potentials", "slab": {"atoms": 56, "thickness_A": 13.4, "surface_cell": {"a": 6.69, "b": 9.47, "gamma": 90.0}}}, "ground_state": {"method": "r²SCAN", "program": "dft", "energy_above_hull_meV_per_atom": 51, "magnetic_order": "ferromagnetic"}, "run_times": {"this_property": ["The learned potential PET-OMat, first guess at the structure, which DFT may not use (14 atoms): 7 s on 4 vCPUs (AMD EPYC).", "The learned potential PET-OMat, screening and relaxations of candidate slabs, 3 runs (at most 96 atoms): from 67 s (1 face) to 5.9 min (7 faces) on 16 vCPUs (AMD EPYC), summing to 8.8 min.", "r²SCAN relaxation in a fixed cell, 4 runs (spin-polarised, cell with vacuum, 6 steps): from 48 s (28 atoms, 36 k-points) to 10 min (84 atoms, 18 k-points) on 16 vCPUs (AMD EPYC), summing to 23 min.", "r²SCAN single point, 8 runs (spin-polarised): from 35 s (28 atoms, 81 k-points, cell with vacuum) to 12 min (84 atoms, 45 k-points, cell with vacuum) on 16 vCPUs (AMD EPYC), summing to 37 min.", "Together these used 18 vCPU-hours.", "These runs were for 4 cuts of its faces together."]}}